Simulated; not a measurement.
{"formula": "MgZrRuRh", "space_group": "P4mm", "property": "Mössbauer parameters", "of": {"nucleus": "99Ru"}, "method": {"name": "r²SCAN", "program": "dft", "known_error": "In our tests its isomer shifts missed 11 measured ones by 0.06 mm/s on average, of a range of 1.9."}, "notes": ["The parameters are for atoms at rest. Velocities are for the γ ray of 89.4 keV. The coupling is eQVzz, for the excited level's tabulated quadrupole moment Q of +231 mb (Stone, IAEA, INDC(NDS)-0833, 2021).", "The isomer shift is against Ru metal, from the density at the nucleus by a straight line that is fitted to the measured shifts of 11 sites. Four of those are complex ions, which we calculated in salts of our own choice. We haven't compared this nucleus's calculated couplings with measured ones."], "values": {"sites": {"Ru": {"isomer_shift_mm_per_s": -0.23, "quadrupole_coupling_mm_per_s": 0.07, "Vzz_1e21_V_per_m2": 0.96, "asymmetry": 0, "Vzz_axis": "along c"}}}, "structure": {"cell": {"a": 3.217, "c": 6.254}, "sites": [["Mg", "1a", 0, 0, 0], ["Zr", "1a", 0, 0, 0.4933], ["Ru", "1b", 0.5, 0.5, 0.2518], ["Rh", "1b", 0.5, 0.5, 0.7532]], "relaxed_in": "r²SCAN", "starting_structure": "a calculated one from the Alexandria database"}, "ground_state": {"method": "r²SCAN", "program": "dft", "energy_above_hull_meV_per_atom": 51, "magnetic_order": "none"}, "notes_on_the_results": {"notes": ["By Löwdin's projections, Ru's d orbitals hold 7.69 electrons, and dxy + dx²−y² − (dxz + dyz)/2 − dz² is −0.02, with z along the axis of Vzz. These counts move charge from anions to cations, so they compare only between sites with like neighbours, and to about 0.03 electron. A positive imbalance makes Vzz more positive, but uneven p orbitals, which aren't counted, often outweigh it."]}, "run_times": {"this_property": ["r²SCAN single point with electric field gradients (4 atoms, 15,000 k-points): 21 s on 16 vCPUs (AMD EPYC).", "r²SCAN single point with electric field gradients (4 atoms, 5,832 k-points): 33 s on 4 vCPUs (AMD EPYC).", "r²SCAN single point (4 atoms, 3,150 k-points): 27 s on 4 vCPUs (AMD EPYC).", "Together these used 9.6 vCPU-minutes."]}}